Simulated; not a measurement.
{"formula": "Ca2PdAuAs2", "space_group": "P-6m2", "property": "optical response and colour of a metal", "method": {"name": "r²SCAN", "program": "dft", "known_error": "In our tests on 21 metals, its reflectance near 633 nm missed the measured one by 4 percentage points in the median, but by 19 to 28 in copper, TiN and AuAl₂, and in an earlier test by 38 in VN."}, "notes": ["The spectrum is that of independent particles, without local fields or spin–orbit coupling. The free electrons' damping isn't calculated, but taken as 0.1 eV. The transitions between bands are smeared by 0.1 eV, and their lifetimes, which would smooth peaks and dips, are left out.", "A reflectance is a flat surface's at normal incidence, and the colour is that of its mirror reflection in daylight. They and ε are means over polarisations. The film is free-standing and has that mean ε, and the sunlight is AM1.5G. The sphere is far smaller than the wavelength, and a value for a range is a mean over photon energy. The dip is the lowest clear local minimum from 390 to 750 nm, and its place is only rough.", "The lowest plasmon is taken as the first energy at which ε₁ rises through zero with an ε₂ under 2, or under 5 if that zero is sharp. The strongest peak of energy loss can lie far higher. Over 8 eV ε₁ often grazes zero, so the plasmon can be many eV wide, and another zero could have counted. Its energy hasn't been tested against measurement."], "values": {"unscreened_plasma_energy_of_free_electrons_eV": 3.91, "least_unscreened_plasma_energy_over_polarisations_eV": 0.54, "polarisation_of_plasmon_and_onset": "across c", "lowest_plasmon_eV": 13.19, "interband_onset_eV": 0.55, "reflectance_percent": {"450 nm": 39, "550 nm": 41, "633 nm": 37, "650 nm": 36}, "permittivity_at_633_nm": {"ε1": 6.8, "ε2": 10}, "dip_in_reflectance": {"wavelength_nm": 700, "reflectance_percent": 33}, "interband_ε2": {"0.5 eV": 0.69, "0.75 eV": 15, "1 eV": 13, "1.25 eV": 9.0, "1.5 eV": 7.1, "2 eV": 11, "3 eV": 9.1, "5 eV": 7.8}, "colour_CIELAB": {"L*": 69, "a*": -4, "b*": 1, "C*": 4}, "sunlight_absorbed_by_an_opaque_piece_percent": 55, "daylight_through_a_10_nm_film_percent": 36, "width_of_hyperbolic_range_eV": 0.36, "absorption_of_a_small_sphere_in_water_um2_per_um3": {"400 to 700 nm": 17, "700 to 1350 nm": 9.0}, "mean_interband_ε2_from_800_to_2500_nm": 9.8}, "structure": {"cell": {"a": 4.302, "c": 8.229}, "sites": [["Ca", "2g", 0, 0, 0.2401], ["Pd", "1c", "1/3", "2/3", 0], ["Au", "1f", "2/3", "1/3", 0.5], ["As", "1d", "1/3", "2/3", 0.5], ["As", "1e", "2/3", "1/3", 0]], "relaxed_in": "r²SCAN", "starting_structure": "a calculated one from the Open Quantum Materials Database"}, "ground_state": {"method": "r²SCAN", "program": "dft", "energy_above_hull_meV_per_atom": 0, "magnetic_order": "none"}, "notes_on_the_results": {"notes": ["The free electrons' plasma energy is 3.91 eV (4.8 across c and 0.5 along c). The plasmon is given for light polarised across c, where the crystal conducts best. That polarisation's ε₁ first rises through zero at 1.54 eV, but with an ε₂ of 6.1 that is too damped to count as a plasmon. The lowest zero that is sharp, or has little loss, is the plasmon at 13.19 eV. By axis, the lowest plasmons are: none under 8 eV (a zero at 1.54 eV is too damped) across c and 5.27 eV (a zero at 0.12 eV is too damped) along c.", "Up to 8 eV, the mean ε₂ of the transitions between bands has local peaks of 20 at 0.9 eV, 12 at 2.3 eV, 9.8 at 3.7 eV and 8.7 at 4.8 eV. For light polarised across c, the ε₂ of the transitions between bands first reaches 1 at 0.55 eV. A clear window, in which it stays under 1 just above the plasmon, is looked for only where the plasmon lies under 5 eV.", "At 633 nm, depending on the polarisation, it reflects 38% across c and 34% along c, a contrast of 4 points.", "Between 0.5 and 5 eV, a small sphere of it in water absorbs with its most prominent peak at 1.46 eV, where its cross-section for each volume is 20 μm² per μm³ and ε is −3.3 + 5.3i for the polarisation that absorbs most. By 5 eV that cross-section has risen further, to 59. The sphere's plasmon needs ε₁ near −3.5 and a small ε₂.", "From 0.3 eV, the lowest energy that is looked at, to 0.66 eV the crystal is hyperbolic: ε₁ is negative for one polarisation and positive for another, and in both larger in size than ε₂. The loss matters least at 0.48 eV, where ε is −71 + 20i across c and 11 + 1.5i along c. Its upper end is set by the negative ε₁, and just beyond it ε is −14 + 17i across c."]}, "run_times": {"this_property": ["r²SCAN single point with independent-particle optics (6 atoms, 600 k-points, 53 empty bands, k·p interpolation between the k-points): 18 min on 4 vCPUs (AMD EPYC)."]}}